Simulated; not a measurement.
{"formula": "Ag2HgSiS4", "space_group": "I-42m", "property": "point defect", "of": {"defect": "Al on Si's site"}, "method": {"name": "HSE06 supercell at one k-point, with the atoms held where r²SCAN left them after a search in PBEsol, and corrected for its size", "program": "VASP 6.6.1, with our DFT code for the band gap and the permittivities, and pydefect 0.10.1 for the correction"}, "notes": ["Charges from +3 to −1 were calculated, in a supercell of 48 atoms whose images lie 10.5 Å apart. There, at one mean-value k-point, away from Γ, VASP relaxed 14 defect structures with PBEsol, and then, with r²SCAN, the best at each charge that the defect held. A relaxation stops, often at its first step in the second functional, once it is predicted to gain under 4 meV more in the first or 8 meV in the second, and that gain is counted. One that runs out of steps may have up to 50 meV left. The size correction (after Kumagai and Oba) uses a static permittivity of 9.4 to 15.1 by axis.", "VASP then ran HSE06 on four of the defect's structures and on the perfect cell, with the atoms held. Those are the states that were stable in r²SCAN or might become so, and the hybrid hasn't tested any other charge. The valence-band top is the perfect cell's highest level, moved by r²SCAN's step from its k-point to the true top, and the gap of 1.5 eV is HSE06's by our DFT code. These values leave out spin–orbit coupling, which hardly changes the ground state's gap.", "This Al has no valence electron left to give once the defect's charge is −1, so at +1 the further holes are on the host's atoms. Only the nearest neighbours are listed, so longer bonds may be left out.", "The remaining notes are on the crystal's structure and ground state.", "r²SCAN puts Cu's and Ag's filled d levels too high, so such a compound's gap is typically 0.6 to 1.1 eV too narrow, and can close."], "caution": "Some of these results are doubtful; see the notes after them.", "structure": {"cell": {"a": 5.567, "c": 11.573}, "sites": [["Ag", "4d", 0, 0.5, 0.25], ["Hg", "2a", 0, 0, 0], ["Si", "2b", 0, 0, 0.5], ["S", "8i", 0.2155, 0.2155, 0.3873]], "relaxed_in": "r²SCAN", "starting_structure": "a calculated one, made by putting other elements into a structure from the Materials Project or the Crystallography Open Database and relaxing it with the learned potential PET-OMat"}, "values": {"host_band_gap_eV": 1.53, "stable_charges": [1, 0, -1], "transition_levels": [{"charges": "+1/0", "above_valence_band_eV": null, "below_conduction_band_eV": null}, {"charges": "0/-1", "above_valence_band_eV": null, "below_conduction_band_eV": null}]}, "ground_state": {"method": "r²SCAN", "program": "our DFT code", "energy_above_hull_meV_per_atom": 10, "magnetic_order": "none"}, "notes_on_the_results": {"notes": ["A carrier is widely spread in the hybrid. In so small a cell its exchange with itself and the size correction then make its level too deep, so that isn't settled. In our tests such acceptors came out 0.15 to 0.35 eV deeper than measured.", "As the Fermi level rises through the gap, the defect's charge goes from +1 to 0, then −1. (+1/0) isn't settled, and came out 0.10 eV above the valence-band top and 1.43 eV below the conduction-band bottom. (0/−1) isn't settled, and came out 0.12 eV above the valence-band top and 1.41 eV below the conduction-band bottom.", "Counting from the valence-band top, the study from r²SCAN's energies, in the same gap, has (+1/0) at 0.02 eV; (0/−1) shallow, about 0.093 eV from the valence-band top by a hydrogen-like model.", "At a charge of −1, it has 4 S at 2.24 Å, where Si had 4 S at 2.14 Å. At a charge of 0, with one unpaired electron and 41% of the atoms' spin on four S and three Ag, it has 4 S at 2.25 Å, where Si had 4 S at 2.14 Å. At a charge of +1, it has 4 S at 2.18 to 2.27 Å, where Si had 4 S at 2.14 Å, and lies 0.3 Å off the site, and 2 S atoms have moved 0.7 Å off their sites, and two S have formed a bond of 2.16 Å.", "At a charge of 0 a carrier has a wide orbital, which in so small a cell gains up to 0.12 eV too much by exchange with itself, so it may be bound that much less.", "The remaining notes are on the crystal's structure and ground state.", "The crystal lies 10 meV per atom above another structure of this formula, one built by analogy with a form of Cu₂HgSiS₄, in space group Pmn2_1."], "on_the_method": {"known_error": "Only two deep acceptors' levels were checked, which were 0.06 and 0.13 eV deeper than measured."}}, "run_times": {"this_property": ["Our DFT code, HSE06 single point with band energies (8 atoms, 75 k-points, bands at 3 k-points): 37 s on 16 vCPUs (AMD EPYC).", "Our DFT code, r²SCAN single point with band energies (8 atoms, 147 k-points, bands at 4 k-points): 7 s on 4 vCPUs (AMD EPYC).", "Our DFT code, r²SCAN DFPT Γ-point phonons, permittivity and Born charges with their ground state (8 atoms, 147 k-points, 8×8×8 k-mesh for the density and further k-points of its own for the field's response): 43 s on 16 vCPUs (AMD EPYC).", "Our DFT code, r²SCAN DFPT Γ-point phonons with their ground state (8 atoms, 600 k-points): 47 s on 16 vCPUs (AMD EPYC).", "pydefect, finite-size charge corrections, 17 runs: 1 to 4 s each on 4 vCPUs (AMD EPYC), summing to 46 s.", "Its runs, timed or not, include those on the perfect crystal, and the semilocal search for the defect's structures."]}}